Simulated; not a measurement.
{"formula": "Ca2SnRuO6", "space_group": "P2_1/c", "property": "altermagnetism and spin splitting", "method": {"name": "r²SCAN", "program": "dft", "known_error": "Its classing of a given order agreed with a second analysis for all 137 antiferromagnets in our tests, and r²SCAN overstated the largest splitting by 40% in the one metal that we set against photoemission (Yang et al., arXiv:2405.12575)."}, "notes": ["These values belong to the calculated collinear order, which may well not be the real one, and another order would have others.", "The remaining notes are on the crystal's structure and ground state.", "The magnetic orders were compared without spin–orbit coupling, which is strong on Ru, and can change which is lowest.", "r²SCAN can choose the wrong magnetic order, or give one to a crystal that really has none."], "caution": "Some of these results are doubtful; see the notes after them.", "values": {"is_altermagnet": true, "largest_spin_moment_within_a_sphere_μB": 1.14, "wave_type": "d", "mean_splitting_in_the_top_1_eV_of_filled_states_eV": 0.016, "mean_splitting_in_the_bottom_1_eV_of_empty_states_eV": 0.016, "largest_splitting_in_those_filled_states_eV": 0.088, "is_clearly_below_other_sorts_of_order": false, "best_other_order_less_best_altermagnet_meV_per_magnetic_atom": 0.6}, "structure": {"cell": {"a": 5.424, "b": 5.639, "c": 9.441, "beta": 124.23}, "sites": [["Ca", "4e", 0.2655, 0.0562, 0.7504], ["Sn", "2a", 0, 0, 0], ["Ru", "2d", 0.5, 0, 0.5], ["O", "4e", 0.1494, 0.0385, 0.2521], ["O", "4e", 0.2583, 0.6965, 0.0499], ["O", "4e", 0.3586, 0.2035, 0.0559]], "relaxed_in": "r²SCAN", "starting_structure": "a calculated one from the Alexandria database"}, "ground_state": {"method": "r²SCAN", "program": "dft", "energy_above_hull_meV_per_atom": 39, "magnetic_order": "antiferromagnetic"}, "notes_on_the_results": {"notes": ["In the calculated order, spins are parallel out to 5.42 Å, and opposed in all of the Ru–Ru pairs at 5.50 Å and in all at 5.55 Å. The real crystal's pattern can be another.", "It is an altermagnet, of d-wave type. No translation or inversion takes one spin's atoms to the other's, but a twofold screw rotation does. So the two spins' bands are split, with a sign that changes across two surfaces through Γ. Of the orders that were searched, the best that isn't an altermagnet lies within 1 meV per Ru of it, which is too close to rank. That compares the best order of each sort on the structure and k-points of the search's rougher runs, and so leaves out what each gains by relaxing. An order that alternates from cell to cell is no altermagnet. For each of the 7 distinct ways to double the cell, the one that is most like this order was also run, with no atom moved from this order's own relaxed structure. The lowest of those, which alternates across the (1 0 −1) planes, lies within 1 meV per Ru of it, which is too close to rank. The energy that is given for the best other order counts the lowest of the doubled cells too.", "The splittings leave out spin–orbit coupling, and are between each band and the same band of the other spin at its k-point. A mean splitting is over a mesh of 1,009 k-points that is skewed to keep off the planes where symmetry allows no splitting. The largest splitting found in the top 1 eV of the filled states is 0.088 eV, between −0.75 and −0.66 eV from the valence top, at a point near k = (0.2, 0.25, 0.3). Bands are paired in order of energy, which understates a splitting where they cross. Here k is in the reciprocal axes of the conventional cell.", "The remaining notes are on the crystal's structure and ground state.", "Without a U, the gap in r²SCAN of a compound with moments on an open d shell can be several times too narrow."]}, "run_times": {"this_property": ["r²SCAN single point with band energies (20 atoms, 160 k-points, bands at 504 k-points, spin-polarised): 76 s on 16 vCPUs (AMD EPYC).", "r²SCAN single point, 8 runs (spin-polarised): from 20 s (20 atoms, 96 k-points) to 40 s (40 atoms, 48 k-points) on 16 vCPUs (AMD EPYC), summing to 4.2 min.", "Together these used 88 vCPU-minutes."]}}